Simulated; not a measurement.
{"formula": "Sc2IrAl3", "space_group": "R-3m", "property": "orbital make-up of the electronic states", "method": {"name": "r²SCAN, with Löwdin's projections of the states", "program": "our DFT code", "known_error": "In our tests on 61 crystals, our DFT code and VASP agreed within 0.05 eV on a centre and 1 point on a share nine times in ten, but another choice of orbitals often changes a share by 10 to 60% of itself, and typically moves a centre by 0.1 eV, or by 0.3 for an early metal's d and 0.7 for a metal's p."}, "notes": ["Our DFT code projects the states on free atoms' orbitals, made orthogonal by Löwdin's method, and our own script averages over energy, so counts and shares are approximate.", "A shell's centre is the mean energy of the middle 80% of its filled states, over all its element's atoms, and its marks are the means around their 10% and 90% points. Its count includes its share of the bonds, so a formally empty shell has one too.", "Energies are from the Fermi level, and states are counted down to −12 eV, or −17 for Sc 3d and Al 3p. A shell may have gaps between its marks, so its centre is a mean and needn't be a level. Weight in a distant band can pull a mark far out, and the centre too.", "Densities of states are of both spins, and are converged to about 5%, except beside narrow peaks and in dips. Those at the Fermi level are averaged over about 0.1 eV, so beside a steep edge they take in its tail.", "The rest of the states lies in shells that aren't named, such as most elements' outer s, or in no orbital, as between the atoms. Most metals' empty p shells aren't projected on, so their neighbours' counts and shares take in part of that weight.", "The d shell of Sc is wide enough to take in part of the neighbours' states, so its weight in the filled states and at the Fermi level can be too high.", "These states are calculated without spin–orbit coupling, which would split Ir 5d."], "caution": "The crystal's structure or ground state is in some doubt; see the notes after the results.", "values": {"filled_shells": {"Sc 3d": {"electrons_per_atom": 1.8, "centre_eV": -1.78, "lower_mark_eV": -5.0, "upper_mark_eV": -0.2}, "Ir 5d": {"electrons_per_atom": 8.2, "centre_eV": -3.07, "lower_mark_eV": -4.7, "upper_mark_eV": -1.1}, "Al 3p": {"electrons_per_atom": 2.5, "centre_eV": -3.42, "lower_mark_eV": -7.3, "upper_mark_eV": -0.7}}, "states_at_the_fermi_level_per_eV_per_atom": 0.62, "mean_states_per_eV_per_atom_in_ranges_from_the_fermi_level": {"−1.5 to 0 eV": 0.6, "−0.3 to 0 eV": 0.6, "0 to 0.3 eV": 0.7, "0 to 1.5 eV": 0.65}, "shares_at_the_fermi_level_percent": {"Sc 3d": 54, "Al 3p": 21, "Ir 5d": 12, "the rest": 13}, "states_at_the_fermi_level_per_eV_per_atom_of_its_element": {"Sc 3d": 1.0, "Ir 5d": 0.45, "Al 3p": 0.26}}, "structure": {"cell": {"a": 5.271, "c": 12.731}, "sites": [["Sc", "6c", 0, 0, 0.373], ["Ir", "3a", 0, 0, 0], ["Al", "9d", 0.5, 0, 0.5]], "relaxed_in": "r²SCAN", "starting_structure": "a calculated one from the Alexandria database"}, "ground_state": {"method": "r²SCAN", "program": "our DFT code", "energy_above_hull_meV_per_atom": 56, "magnetic_order": "none"}, "notes_on_the_results": {"notes": ["Within 1.5 eV of the Fermi level the density of states, per eV and atom and averaged over about 0.1 eV, is highest (0.80) at +0.25 eV. Within 1.5 eV of the Fermi level it is lowest (0.41) at the lower end of that range.", "The remaining notes are on the crystal's structure and ground state.", "The crystal lies 56 meV per atom above another structure of this formula, one from OQMD in space group P6_3/mmc."]}, "run_times": {"this_property": ["Our DFT code, r²SCAN single point with density of states (6 atoms, 8×8×8 k-mesh, 15×15×15 k-mesh for the density of states): 21 s on 16 vCPUs (Intel Xeon)."]}}